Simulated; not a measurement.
{"formula": "K2Ir(NH3)Cl5", "space_group": "Pnma", "property": "spin–orbit splittings at the band edges", "method": {"name": "r²SCAN with spin–orbit coupling", "program": "dft", "known_error": "In our tests on 11 semiconductors with no atom heavier than tellurium, r²SCAN's split-off energies were typically 5% under the measured ones (in Carrier and Wei, arXiv:cond-mat/0403409), while its gaps are usually too narrow, and its spin splittings have had only one test against measurement (Sakano et al., arXiv:1205.3005)."}, "notes": ["The bands, and so the gap, were made self-consistent with spin–orbit coupling, with no atom moved.", "The crystal has an inversion, which with time reversal keeps every level twofold, so no band's spins are split.", "The remaining notes are on the crystal's structure and ground state.", "In our tests on compounds of Rh, Ir, Pd, Pt or Au with oxygen or a halogen, the gap in r²SCAN was typically 30 to 50% narrower than HSE06's, which may itself be too wide.", "With spin–orbit coupling a gap in r²SCAN is usually too narrow, so it needn't be nearer the real one than the gap without."], "caution": "The crystal's structure or ground state is in some doubt; see the notes after the results.", "structure": {"cell": {"a": 13.567, "b": 9.783, "c": 7.27}, "sites": [["K", "8d", 0.1563, -0.0016, 0.119], ["Ir", "4c", 0.3889, 0.25, 0.1923], ["N", "4c", 0.0098, 0.25, 0.4753], ["H", "4c", 0.0745, 0.25, 0.4037], ["H", "8d", 0.0121, 0.1656, 0.5576], ["Cl", "4c", 0.2458, 0.25, 0.3847], ["Cl", "4c", 0.2906, 0.25, 0.9235], ["Cl", "4c", 0.4932, 0.25, 0.4542], ["Cl", "8d", 0.1089, 0.5092, 0.6919]], "relaxed_in": "r²SCAN", "starting_structure": "a calculated one from the Materials Project"}, "values": {"r²SCAN_gap_without_the_coupling_eV": 2.34, "r²SCAN_gap_with_the_coupling_eV": 2.15, "valence_top_at": "Γ", "conduction_bottom_at": "Γ", "valence_spin_splitting_meV": 0, "valence_spin_splitting_coefficient_α_eV_Å": 0, "conduction_spin_splitting_meV": 0, "conduction_spin_splitting_coefficient_α_eV_Å": 0}, "ground_state": {"method": "r²SCAN", "program": "dft", "energy_above_hull_meV_per_atom": 0, "magnetic_order": "none"}, "notes_on_the_results": {"notes": ["Without the coupling, neither edge is a threefold level that lies clear of the other bands, so no split-off energy is given.", "The remaining notes are on the crystal's structure and ground state.", "The ground state's band edges weren't searched for again with spin–orbit coupling, so its gap with that may be too wide."]}, "run_times": {"this_property": ["r²SCAN+SOC single point with band energies (48 atoms, 12 k-points, with a search for the band edges over many further k-points): 37 s on 16 vCPUs (AMD EPYC)."]}}